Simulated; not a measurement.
{"formula": "Mg3Rh4Al", "space_group": "P4/mmm", "property": "orbital make-up of the electronic states", "method": {"name": "r²SCAN, with Löwdin's projections of the states", "program": "our DFT code", "known_error": "In our tests on 61 crystals, our DFT code and VASP agreed within 0.05 eV on a centre and 1 point on a share nine times in ten, but another choice of orbitals often changes a share by 10 to 60% of itself, and typically moves a centre by 0.1 eV, or by 0.3 for an early metal's d and 0.7 for a metal's p."}, "notes": ["Our DFT code projects the states on free atoms' orbitals, made orthogonal by Löwdin's method, and our own script averages over energy, so counts and shares are approximate.", "A shell's centre is the mean energy of the middle 80% of its filled states, over all its element's atoms, and its marks are the means around their 10% and 90% points. Its count includes its share of the bonds, so a formally empty shell has one too.", "Energies are from the Fermi level, and states are counted down to −12 eV, or −17 for Al 3p. A shell may have gaps between its marks, so its centre is a mean and needn't be a level. Weight in a distant band can pull a mark far out, and the centre too.", "Densities of states are of both spins, and are converged to about 5%, except beside narrow peaks and in dips. Those at the Fermi level are averaged over about 0.1 eV, so beside a steep edge they take in its tail.", "The rest of the states lies in shells that aren't named, such as most elements' outer s, or in no orbital, as between the atoms. Most metals' empty p shells aren't projected on, so their neighbours' counts and shares take in part of that weight."], "structure": {"cell": {"a": 3.043, "c": 12.368}, "sites": [["Mg", "1a", 0, 0, 0], ["Mg", "2g", 0, 0, 0.253], ["Rh", "2h", 0.5, 0.5, 0.1272], ["Rh", "2h", 0.5, 0.5, 0.3849], ["Al", "1b", 0, 0, 0.5]], "relaxed_in": "r²SCAN", "starting_structure": "a calculated one from the Alexandria database"}, "values": {"filled_shells": {"Rh 4d": {"electrons_per_atom": 8.8, "centre_eV": -2.0, "lower_mark_eV": -3.8, "upper_mark_eV": -0.7}, "Al 3p": {"electrons_per_atom": 2.1, "centre_eV": -3.65, "lower_mark_eV": -6.6, "upper_mark_eV": -0.8}}, "states_at_the_fermi_level_per_eV_per_atom": 0.39, "mean_states_per_eV_per_atom_in_ranges_from_the_fermi_level": {"−1.5 to 0 eV": 1.26, "−0.3 to 0 eV": 0.51, "0 to 0.3 eV": 0.35, "0 to 1.5 eV": 0.24}, "shares_at_the_fermi_level_percent": {"Rh 4d": 63, "Al 3p": 8, "the rest": 29}, "states_at_the_fermi_level_per_eV_per_atom_of_its_element": {"Rh 4d": 0.49, "Al 3p": 0.26}}, "ground_state": {"method": "r²SCAN", "program": "our DFT code", "energy_above_hull_meV_per_atom": 8, "magnetic_order": "none"}, "notes_on_the_results": {"notes": ["Within 1.5 eV of the Fermi level the density of states, per eV and atom and averaged over about 0.1 eV, is highest (1.91) at −1.05 eV. Within 1.5 eV of the Fermi level it is lowest (0.15) at +0.85 eV.", "The remaining notes are on the crystal's structure and ground state.", "The crystal lies 8 meV per atom above another structure of this formula, one built by analogy with a form of Sc₃Rh₄Al, in space group R-3m."]}, "run_times": {"this_property": ["Our DFT code, r²SCAN single point with density of states (8 atoms, 432 k-points, 2,904-point k-mesh for the density of states): 13 s on 16 vCPUs (AMD EPYC)."]}}